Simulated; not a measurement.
{"formula": "MgFe6P4", "space_group": "P-6m2", "property": "plasma frequency and Fermi velocity", "method": {"name": "r²SCAN", "program": "The DFT code and BoltzTraP2 26.3.1", "known_error": "In our tests on 28 metals, its plasma frequencies missed the measured ones by 13% in the median and were mostly too high, most of all in the magnets Fe and FeSn, at 1.7 and 2.6 times the measured."}, "notes": ["BoltzTraP2 interpolated the bands from 273 irreducible k-points. The sums over the Fermi surface are at 300 K, without spin–orbit coupling, averaged over magnetic domains. The plasma frequency is Drude's, unscreened. All electrons are taken to have one mean free path λ, which isn't calculated. Correlations that make electrons heavier are left out.", "These are the figures of the magnetic order that is given, and can change much with that order.", "The remaining notes are on the crystal's structure and ground state.", "r²SCAN puts the magnetic metals Cr, Fe and Co too low in energy beside many of their compounds, so one that has been made can seem unstable, most of all where that element is among its competing phases.", "r²SCAN can give a metal moments that are too large, or that the real one lacks, and can choose the wrong order."], "caution": "The crystal's structure or ground state is in some doubt; see the notes after the results.", "structure": {"cell": {"a": 6.785, "c": 3.313}, "sites": [["Mg", "1a", 0, 0, 0], ["Fe", "3j", 0.5368, 0.4632, 0], ["Fe", "3k", 0.1987, 0.8013, 0.5], ["P", "1c", "1/3", "2/3", 0], ["P", "3k", 0.8213, 0.1787, 0.5]], "relaxed_in": "r²SCAN", "starting_structure": "a calculated one, made by putting other elements into a structure from the Materials Project or the Crystallography Open Database and relaxing it with the learned potential PET-OMat"}, "values": {"plasma_frequency_eV": 1.5, "rms_fermi_velocity_1e5_m_per_s": 1.6, "resistivity_times_mean_free_path_1e-16_ohm_m2": 38.0, "lowest_plasma_frequency_eV": 1.39, "highest_plasma_frequency_eV": 1.56, "resistivity_times_mean_free_path_along_best_axis_1e-16_ohm_m2": 36.3, "resistivity_times_mean_free_path_along_worst_axis_1e-16_ohm_m2": 41.9, "spin_polarisation_of_current_percent": -44}, "ground_state": {"method": "r²SCAN", "program": "dft", "energy_above_hull_meV_per_atom": 41, "magnetic_order": "ferrimagnetic", "kind_of_order_is_decided_in_this_method": false}, "notes_on_the_results": {"notes": ["The plasma frequency is 1.56 eV in the ab plane and 1.39 along c, with a root mean square of 1.50.", "The resistivity times λ is 36.3 × 10⁻¹⁶ Ω m² in the ab plane and 41.9 along c, with a harmonic mean of 38.0.", "The mean plasma frequency is 0.79 eV for the majority spin and 1.28 eV for the minority spin, which add in squares. In these sums the two spins have 0.10 and 0.30 states per eV and atom, with root-mean-square velocities of 1.67 and 1.57 × 10⁵ m/s. With one relaxation time, the current's spin polarisation is 44%, in favour of the minority spin.", "The remaining notes are on the crystal's structure and ground state.", "The magnetic order is undecided, since the lowest states are too close to rank with confidence.", "A non-collinear magnetic order, of which none was calculated, is likely to be lower.", "In its magnetic order, a distortion strains the crystal by up to 1.1% and shifts atoms by up to 0.09 Å, which is averaged out in the structure that is given."]}, "run_times": {"this_property": ["r²SCAN single point with band energies, 3 runs (11 atoms, 660 k-points, spin-polarised): from 39 s (bands at 113 k-points) to 56 s (bands at 273 k-points) on 16 vCPUs (AMD EPYC), summing to 2.3 min.", "BoltzTraP2, band interpolation and Boltzmann transport, 2 runs (11 atoms): 4 s (11 bands, 113 irreducible k-points) and 5 s (10 bands, 273 irreducible k-points) on 4 vCPUs (AMD EPYC).", "Together these used 37 vCPU-minutes."]}}